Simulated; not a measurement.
{"step": "Ti(CH2)(CH3)Cp2* → Ti(CH3)Cp2* + CH2*", "abbreviations": {"Cp": "cyclopentadienyl, C5H5"}, "face": "C49-TiSi₂(021)", "about": "Part of a network of reactions for the thermal atomic layer deposition of TiSi2 on itself. The slab was cut from the crystal at rev-vdW-DF2's lattice (a = 3.537, b = 13.585, c = 3.572 Å), and is 8.6 Å thick, with its lowest 56% of atoms held and Si outermost. In rev-vdW-DF2 it had the lowest surface energy, by only 0.1%, of 34 endings of 9 low-index faces that aren't polar, each in its smallest cell, at chemical potentials midway between those of the film's equilibria with its two neighbouring solids. In rev-vdW-DF2's tests of this slab with Cl, CO and an adatom, a finer k-mesh than the energies' moved an energy of adsorption by up to 0.010 eV (0.7%), a wider cell (where the site was the same) by 0.01 eV (0.8%), and more held layers by 0.04 eV (3.3%), where the percentages are of those energies' mean size. By rev-vdW-DF2's static energies this ending would take up more Si even at the film's Si-poor limit, so a lone fragment here binds to a face that would probably be partly covered. The solid TiSi2 of a cycle's reactions is the usual form, against which this one's static energy is -0.015 eV an atom in rev-vdW-DF2. The film is taken to be this form of the crystal, though it may grow in another, or be amorphous.", "method": "Plane-wave PAW DFT in our DFT code. rev-vdW-DF2 made the structures and vibrations, from starts that learned potentials proposed, and r²SCAN+rVV10, optB88-vdW and RPBE are single points on those structures. optB88-vdW is close kin to rev-vdW-DF2, so their agreement shows little, and RPBE has no dispersion, so it binds large fragments too weakly. A star marks what is adsorbed. Each fragment is alone in its cell on a clean face, where a film that grows is crowded and rough. Energies are electronic, with no zero-point energy unless they say so. The slab is Ti42Si84, with its lowest 70 atoms held, in a cell of 1.90 nm² by 27.5 Å, with a dipole correction. Its k-mesh is 2×2 shifted for structures and 2×2 shifted for energies, which are extrapolated from a Gaussian smearing of 0.2 eV. Each energy had a search for lower electronic states. rev-vdW-DF2's also tested for a magnet, and the other methods have spin only where it found one. Wavenumbers are with the slab held still, so by the reduced mass the stretch of a bond to one of its atoms is too low, by up to about half where that atom is much the lighter. Reactants and products are each at their lowest found, and apart, from runs that aren't among those timed here. Atoms count as bonded within 1.22 times the sum of their covalent radii plus 0.1 Å, and hollows of different stacking aren't told apart.", "search": "The learned potential PET-MAD began 18 scans and 40 guesses with the bonds half made, and refined the lowest, which it also tried at 24 other places. Another learned potential climbed from 32 copies of the lowest tops. DFT tried 5 of the lowest paths, and a lower one may exist. Moves between sites and conformers are taken to be faster than the step. One calculator jumped between all these structures, which is the likely cause of any warning on its trajectory's energy.", "known_errors": ["Against 15 barriers of small molecules on Ru, Rh, Ir and NiAl, derived from measurements (three are those of functionals that match molecular beams, one of them RPBE), the mean absolute error was 0.41 eV (46% of the mean size) in rev-vdW-DF2, 0.50 (55%) in r²SCAN+rVV10, 0.35 (39%) in optB88-vdW and 0.16 (18%) in RPBE. On average rev-vdW-DF2 put the 7 from the gas 0.56 eV (77%) too low, the 5 splittings on the surface 0.29 eV (31%) too low and the 3 recombinations 0.28 eV (22%) too high. In rev-vdW-DF2, 29 differences between them of over 0.2 eV (0.87 on average) were 58% off, and 86% had the right sign. So rev-vdW-DF2 missed our pass mark (0.2 eV and 25%, with differences under 50% off and 85% right in sign). RPBE met it. Trends between faces are barely tested. No measured case had a halogen, a precursor or a large ligand, or was on Mo or a silicide.", "In all 26 whole reactions that were checked against tabulated enthalpies (of metal halides, carbonyls and RuO₄), all four methods put the way from the gaseous precursor to the film too far uphill, by a mean 1.6 to 1.9 eV a molecule (47% to 57% of the mean size). Their spread doesn't show this error, and how it's shared among the steps is unknown.", "A random 162 steps were searched again on PET-MAD alone, about three times as hard and from another seed. In rev-vdW-DF2 its top was over 0.1 eV lower (about 14% of a typical barrier) in 24, and that much higher in 11. Only 10 of the lower ones were converged saddles that lead to the products, and those were at most 0.5 eV lower.", "As a test of the program alone, VASP made r²SCAN+rVV10 single points on the same structures for 1099 steps of smaller fragments without spin. Its barriers differed from our DFT code's by a mean 0.004 eV (0.6% of their mean size), and by at most 0.03."], "outcome": "The top is a saddle that was converged on DFT's forces, with a negative curvature along its mode. DFT relaxations from its two sides gave the structures before and after it. Those could stop at 0.05 eV/Å, so either may be a shelf and no true minimum.", "top_above_the_reactants_eV": {"rev-vdW-DF2": 0.79, "r²SCAN+rVV10": 0.84, "optB88-vdW": 0.78, "RPBE": 0.79, "range": "0.06 eV, 7% of their mean size (0.06 eV without RPBE)"}, "reaction_energy_eV": {"rev-vdW-DF2": 0.27, "r²SCAN+rVV10": 0.08, "optB88-vdW": 0.33, "RPBE": 0.05, "range": "0.28 eV, 153% of their mean size (0.25 eV without RPBE)", "signs": "agree"}, "rates": {"about": "By transition-state theory, at kT/h over the highest in free energy of the top and the two sides, with no tunnelling, diffusion or count of equivalent paths. Where two fragments meet, a constant is per site, and is to be multiplied by both coverages. The adsorbate's atoms vibrate harmonically on a rigid slab, with imaginary modes and those under 50 cm⁻¹ raised to that, which understates the entropy of what is loosely bound.", "°C": [200, 300, 400], "forward": {"rev-vdW-DF2_zero_point_change_to_the_top_eV": 0.0, "rev-vdW-DF2_prefactor_over_the_top_at_300_°C_per_s": "2.0e+12", "log10_rate_constant_per_s": {"rev-vdW-DF2": [3.9, 5.4, 6.4], "r²SCAN+rVV10": [3.3, 4.9, 6.0], "optB88-vdW": [3.9, 5.4, 6.4], "RPBE": [3.9, 5.4, 6.4], "range": [0.6, 0.5, 0.4], "range_without_RPBE": [0.6, 0.5, 0.4]}}, "backward": {"rev-vdW-DF2_zero_point_change_to_the_top_eV": 0.03, "rev-vdW-DF2_prefactor_over_the_top_at_300_°C_per_s": "1.4e+12", "log10_rate_constant_per_s": {"rev-vdW-DF2": [6.3, 7.3, 8.1], "r²SCAN+rVV10": [3.7, 5.2, 6.2], "optB88-vdW": [6.9, 7.9, 8.5], "RPBE": [4.0, 5.4, 6.4], "range": [3.2, 2.7, 2.3], "range_without_RPBE": [3.2, 2.7, 2.3]}}}, "in_rev-vdW-DF2": {"apart": {"Ti(CH2)(CH3)Cp2*": "C to 1 Si and 1 Ti", "Ti(CH3)Cp2*": "C to 1 Si and 1 Ti; H to 1 Ti", "CH2*": "C to 1 Si and 1 Ti"}, "along_the_path": {"before": {"eV_against_the_top_on_the_structures_mesh": -0.77, "parting_Ti1–C2_Å": 2.27, "bonded": "C to 1 Si and 1 Ti"}, "top": {"eV_against_the_top_on_the_structures_mesh": 0.0, "parting_Ti1–C2_Å": 3.1, "bonded": "C to 1 Si and 1 Ti"}, "after": {"eV_against_the_top_on_the_structures_mesh": -0.47, "parting_Ti1–C2_Å": 4.59, "bonded": "Ti to 1 Si; C to 1 Si and 1 Ti"}}, "at_the_top": {"bonds_to_the_slab_Å": {"C2–Si(s)": [1.84], "C2–Ti(s)": [2.3]}, "own_bonds_Å": {"Ti1–C5": 2.21, "Ti1–C9": 2.37, "Ti1–C11": 2.39, "C9–C11": 1.41, "Ti1–C13": 2.42, "C11–C13": 1.42, "Ti1–C15": 2.42, "C13–C15": 1.41, "Ti1–C17": 2.37, "C9–C17": 1.42, "C15–C17": 1.42, "Ti1–C19": 2.4, "Ti1–C21": 2.4, "C19–C21": 1.42, "Ti1–C23": 2.38, "C21–C23": 1.41, "Ti1–C25": 2.36, "C23–C25": 1.43, "Ti1–C27": 2.39, "C19–C27": 1.41, "C25–C27": 1.42}, "bader_charge_e": -0.67, "bader_charges_e": {"Ti1": 1.63, "C2": -1.15, "C5": -0.36, "C9": -0.13, "C11": -0.11, "C13": -0.13, "C15": -0.13, "C17": -0.15, "C19": -0.15, "C21": -0.14, "C23": -0.12, "C25": -0.14, "C27": -0.09}, "work_function_eV": {"clean": 4.95, "with_it": 3.93}, "d_band_centre_of_the_bonded_atoms_when_clean_eV": 1.02, "largest_move_of_a_slab_atom_Å": 0.2, "wavenumbers_cm-1": "37i 40 49 53 65 77 104 123 174 204 218 241 249 265 296 307 312 346 364 408 435 472 575 586 589 593 598 600 644 699 708 792 800 811 817 826 829 831 832 836 839 901 911 912 919 1002 1010 1016 1017 1051 1055 1060 1063 1126 1133 1135 1249 1252 1260 1363 1368 1373 1377 1397 1406 1427 1430 1435 1438 2908 2909 2983 3003 3062 3117 3124 3126 3136 3141 3148 3152 3155 3165 3170", "structure_Å": "Ti1 0.00 0.00 3.13; C2 -2.15 0.23 0.90; H3 -2.92 0.48 1.63; H4 -1.47 -0.59 1.19; C5 2.19 -0.17 2.89; H6 2.57 0.72 2.37; H7 2.47 -1.06 2.31; H8 2.69 -0.23 3.87; C9 -0.28 1.44 4.99; H10 -0.37 1.03 5.99; C11 0.91 1.84 4.35; H12 1.91 1.77 4.77; C13 0.58 2.34 3.07; H14 1.28 2.72 2.32; C15 -0.83 2.27 2.92; H16 -1.40 2.60 2.06; C17 -1.36 1.68 4.09; H18 -2.42 1.48 4.28; C19 -0.29 -2.36 2.85; H20 -0.09 -2.86 1.90; C21 -1.54 -1.84 3.28; H22 -2.46 -1.84 2.70; C23 -1.36 -1.32 4.57; H24 -2.13 -0.84 5.18; C25 0.00 -1.50 4.95; H26 0.45 -1.22 5.89; C27 0.65 -2.17 3.88; H28 1.69 -2.49 3.87; Ti(s) -3.00 -0.88 -0.93; Si(s) -1.58 1.42 -0.37"}}, "notes": ["Whatever has over nine atoms other than H is in a wider cell than the rest. Each energy is taken against its own cell's clean slab."], "run_times": ["a search for a fragment's poses with the learned potential PET-MAD (154 atoms): 2,096 s on 16 vCPUs (Intel Xeon).", "a search for a step's saddles with the learned potential PET-MAD (154 atoms): 2,971 s on 16 vCPUs (AMD EPYC).", "rev-vdW-DF2 search for a saddle and its ends in our DFT code, with the learned potential PET-MAD choosing the steps, 2 runs (154 atoms): 1,763 to 19,570 s each on 16 vCPUs (AMD EPYC, Intel Xeon).", "rev-vdW-DF2 relaxation of a slab in our DFT code (126 atoms): 64 s on 16 vCPUs (AMD EPYC).", "rev-vdW-DF2 single point on a slab in our DFT code, with a search for lower electronic states, 3 runs (126 to 154 atoms): 142 to 276 s each on 16 vCPUs (AMD EPYC, Intel Xeon).", "r²SCAN+rVV10 single point on a slab in our DFT code, with a search for lower electronic states, 2 runs (126 to 154 atoms): 318 to 833 s each on 16 vCPUs (Intel Xeon).", "optB88-vdW single point on a slab in our DFT code, with a search for lower electronic states, 2 runs (126 to 154 atoms): 71 to 140 s each on 16 vCPUs (Intel Xeon).", "RPBE single point on a slab in our DFT code, with a search for lower electronic states, 2 runs (126 to 154 atoms): 38 to 96 s each on 16 vCPUs (AMD EPYC, Intel Xeon).", "searches for saddles and their ends with a learned potential, and not DFT (154 atoms): 37 s on one shared H100.", "rev-vdW-DF2 force constants of an adsorbate by finite differences in our DFT code, 5 runs (154 atoms): 1,385 to 3,600 s each on 16 vCPUs (AMD EPYC, Intel Xeon)."]}